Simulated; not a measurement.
{"formula": "Ag2HgSnTe2S2", "space_group": "C2", "property": "band gap under pressure", "method": {"name": "r²SCAN+rVV10, from cells of slightly less and more volume with the shape and atoms relaxed, at 0 K", "program": "dft", "known_error": "In our tests of r²SCAN on nine mostly stiff crystals without moments, the gap's dE/d ln V was on average 1.0 eV from the measured one and its dE/dP 7 meV per GPa, though a soft crystal's error per GPa can be many times that."}, "notes": ["The remaining notes are on the crystal's structure and ground state.", "The ground state's two gaps alone don't show whether spin–orbit coupling has inverted the bands.", "r²SCAN+rVV10 puts Cu's and Ag's filled d levels too high, so such a compound's gap is typically 0.6 to 1.1 eV too narrow, and can close."], "caution": "Some of these results are doubtful; see the notes after them.", "values": {"gap_slope_with_pressure_meV_per_GPa": null, "gap_slope_with_log_volume_eV": null, "least_direct_gap_slope_with_log_volume_eV": null, "hydrostatic_bulk_modulus_GPa": 42.9}, "structure": {"cell": {"a": 13.695, "b": 6.025, "c": 6.037, "beta": 115.1}, "sites": [["Ag", "4c", 0.247, 0, 0.3164], ["Hg", "2a", 0, 0.5451, 0], ["Sn", "2b", 0, 0.0584, 0.5], ["Te", "4c", 0.1405, 0.7852, 0.8666], ["S", "4c", 0.1143, 0.2687, 0.3588]], "relaxed_in": "r²SCAN+rVV10", "starting_structure": "a calculated one from the Open Quantum Materials Database"}, "ground_state": {"method": "r²SCAN+rVV10", "program": "dft", "energy_above_hull_meV_per_atom": 59, "band_gap_eV": 0.22, "band_gap_with_spin_orbit_eV": 0.15, "magnetic_order": "none"}, "notes_on_the_results": {"notes": ["With 1% less and more volume (steps of 0.01 in ln V), and the shape and atoms relaxed, the pressure changes by +0.43 and −0.43 GPa, which is a bulk modulus of 42.9 GPa. Each 1% of volume changes a by 0.27%, b by 0.37% and c by 0.39%, and the angles too.", "The r²SCAN+rVV10 gap changes by +48 meV when squeezed and by −40 meV when stretched. Those make no single slope. The squeezed side alone gives a dE/d ln V of −4.77 eV and the stretched side −4.03, and neither counts as a result.", "The least direct gap changes by +51 meV when squeezed and by −43 meV when stretched. Those make no single slope. The squeezed side alone gives a dE/d ln V of −5.06 eV and the stretched side −4.28, and neither counts as a result.", "Spin–orbit coupling may invert the bands, and these values, which leave it out, could then be far off."]}, "run_times": {"this_property": ["r²SCAN+rVV10 relaxation in a fixed cell, 7 runs (8 atoms, 200 k-points): from 11 s (1 step) to 31 s (6 steps) on 16 vCPUs (AMD EPYC), summing to 2.8 min.", "r²SCAN+rVV10 single point with band energies, 3 runs (8 atoms, 96 k-points): from 16 s to 18 s (both of those: bands at 195 k-points) on 16 vCPUs (AMD EPYC), summing to 51 s.", "Together these used 58 vCPU-minutes."]}}